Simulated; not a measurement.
{"formula": "Ru0.5Rh0.5Al", "space_group": "Pm-3m", "property": "random alloy", "of": {"alloy": "Ru1-xRhxAl", "x": 0.5}, "method": {"name": "r²SCAN on a special quasirandom cell of 60 atoms, at 0 K and without the entropy of mixing", "program": "The DFT code, and icet 4.0 for the arrangement", "known_error": "We have no test on such alloys, and in our tests on eight alloys of two metals, the mixing energy missed the measured or fitted one by 17 meV per atom on average, and by 48 in Cu–Au."}, "notes": ["Neither end member was found to have moments, and the cell was calculated without spin.", "The distances are means over each shared site's 8 nearest atoms.", "The formation energy is relative to fcc Rh, hcp Ru and fcc Al."], "values": {"mixing_energy_meV_per_atom": -46.8, "interaction_parameter_eV_per_shared_site": -0.374, "formation_energy_eV_per_atom": -0.986, "density_g_per_cm3": 8.11, "volume_Å3_per_atom": 13.2, "volume_above_vegards_law_percent": -0.3, "mean_nearest_neighbour_distances_Å": {"Ru–Al": 2.57, "Rh–Al": 2.59}}, "structure": {"cell": {"a": 2.977}, "sites": [[{"Ru": 0.5, "Rh": 0.5}, "1a", 0, 0, 0], ["Al", "1b", 0.5, 0.5, 0.5]], "relaxed_in": "r²SCAN", "starting_structure": "one between the relaxed RuAl and RhAl, both begun in the structure of RuAl, which is a measured one from the Crystallography Open Database"}, "ground_state": {"method": "r²SCAN", "program": "dft", "energy_above_hull_meV_per_atom": 9}, "notes_on_the_results": {"notes": ["Among measured and predicted phases the hull is of RuRhAl2 (Fm-3m), and lies 56 meV per atom below the end members in this structure, from which the mixing energy is taken.", "The mixing energy takes the end members on the cell's own k-points, and would be −47.0 meV per atom with them on their usual meshes. In our tests on small cells of metals, the k-points left errors of up to 4 meV per atom in the mixing energy.", "The structure is the supercell's average, in RuAl's symmetry, and the atoms lie up to 0.05 Å from its sites. A learned potential took the relaxation's first steps, and DFT finished it.", "The crystal lies 9 meV per atom above another structure of this formula, one from the Materials Project in space group Fm-3m. That structure has a formation energy of −0.995 eV per atom and 13.2 Å³ per atom, and is listed with 4 atoms in its primitive cell. On its own mesh of k-points, that structure's gap is zero in r²SCAN."]}, "run_times": {"this_property": ["r²SCAN single point, 14 runs: from 3 s (2 atoms, 2,048 k-points, spin-polarised, light settings) to 24 s (2 atoms, 4,200 k-points) on 4 vCPUs, summing to 1.8 min.", "r²SCAN single point (60 atoms, 140 k-points): 3.1 min on 16 vCPUs (AMD EPYC).", "r²SCAN relaxation, 4 runs (2 atoms): from 5 s (3,456 k-points, 5 steps) to 22 s (3,456 k-points, 4 steps) on 4 vCPUs, summing to 47 s.", "r²SCAN relaxation (60 atoms, 60 k-points, 4 steps): 2.9 min on 16 vCPUs (AMD EPYC).", "r²SCAN single point with band energies, 2 runs (2 atoms, 13×13×13 k-mesh, bands at 288 k-points): 5 to 8 s each on 4 vCPUs.", "The learned potential PET-MAD, first guess at the structure, which DFT may not use (2 atoms): 10 s on 4 vCPUs (AMD EPYC).", "The learned potential PET-MAD, relaxations of the shaken end members, with the choice of their supercell (60 atoms): 38 s on 4 vCPUs (AMD EPYC).", "icet and the learned potential PET-MAD, search for a special quasirandom structure, and its relaxation to start DFT from (60 atoms): 32 s on 4 vCPUs (AMD EPYC).", "Together these used 1.9 vCPU-hours.", "Its runs, timed or not, include those on its pure end members."]}}